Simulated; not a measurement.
{"formula": "CrSbO2F6", "space_group": "P-1", "property": "orbital make-up of the electronic states", "method": {"name": "r²SCAN+U+rVV10 (U = 1 eV on Cr), with Löwdin's projections of the states", "program": "our DFT code", "known_error": "In our tests on eleven compounds of Cr to Ni, VASP's U, which acts on other orbitals than our DFT code's, gave the d states 1 to 9 points more of the valence edge, in one made the lowest empty state another band's, and moved the d states' centre up by up to 0.4 eV and the anion's p down by up to 0.6 in the five where those were compared, while another choice of orbitals often changes a share by 10 to 60% of itself."}, "notes": ["Our DFT code projects the states on free atoms' orbitals, made orthogonal by Löwdin's method, and our own script averages over energy, so counts and shares are approximate.", "A shell's centre is the mean energy of the middle 80% of its filled states, over all its element's atoms, and its marks are the means around their 10% and 90% points. Its count includes its share of the bonds, so a formally empty shell has one too.", "What a shell has below the lowest energy that is counted, as in the 2s bands of N, O and F, is left out, so its count can be short.", "Energies are from the valence-band top, and states are counted down to −12 eV, or −17 for Sb 5s. A shell may have gaps between its marks, so its centre is a mean and needn't be a level. Weight in a distant band can pull a mark far out, and the centre too.", "The U lowers the filled states of the shell that it acts on and raises the empty ones, so these figures depend on its size.", "The shares of the highest filled and the lowest empty state are means over any states that are degenerate with them. Those within 0.3 eV can differ, since a flatter band nearby can outweigh that state.", "The rest of the states lies in shells that aren't named, such as most elements' outer s, or in no orbital, as between the atoms. Most metals' empty p shells aren't projected on, so their neighbours' counts and shares take in part of that weight.", "These states are calculated without spin–orbit coupling, which would split Sb 5p.", "The remaining notes are on the crystal's structure and ground state.", "In our tests on five chlorides and bromides, the gap in r²SCAN with a U was up to 1.5 eV too narrow. We have tested no fluoride, whose gap may be several eV too narrow.", "r²SCAN+U+rVV10 can choose the wrong magnetic order, or give one to a crystal that really has none."], "caution": "The crystal's structure or ground state is in some doubt; see the notes after the results.", "structure": {"cell": {"a": 5.655, "b": 6.655, "c": 7.168, "alpha": 87.35, "beta": 68.89, "gamma": 89.78}, "sites": [["Cr", "2i", 0.1749, 0.2182, 0.2169], ["Sb", "2i", 0.3908, 0.7561, 0.2576], ["O", "2i", 0.1538, 0.9646, 0.2217], ["O", "2i", 0.4576, 0.2745, 0.0381], ["F", "2i", 0.0178, 0.7084, 0.908], ["F", "2i", 0.1441, 0.559, 0.2579], ["F", "2i", 0.2218, 0.7774, 0.5394], ["F", "2i", 0.231, 0.2424, 0.4334], ["F", "2i", 0.3716, 0.0434, 0.755], ["F", "2i", 0.3998, 0.4466, 0.7076]], "relaxed_in": "r²SCAN+U+rVV10 (U = 1 eV on Cr)", "starting_structure": "a calculated one from the Open Quantum Materials Database"}, "values": {"filled_shells": {"Cr 3d": {"electrons_per_atom": 3.8, "centre_eV": -4.47, "lower_mark_eV": -6.1, "upper_mark_eV": -0.8}, "Sb 5s": {"electrons_per_atom": 0.6, "centre_eV": -8.87, "lower_mark_eV": -9.0, "upper_mark_eV": -7.4}, "Sb 5p": {"electrons_per_atom": 0.9, "centre_eV": -5.64, "lower_mark_eV": -6.4, "upper_mark_eV": -3.6}, "O 2p": {"electrons_per_atom": 4.7, "centre_eV": -3.32, "lower_mark_eV": -6.3, "upper_mark_eV": -1.4}, "F 2p": {"electrons_per_atom": 5.5, "centre_eV": -3.62, "lower_mark_eV": -5.8, "upper_mark_eV": -2.2}}, "shares_within_0.3_eV_of_the_valence_band_top_percent": {"Cr 3d": 45, "O 2p": 34, "F 2p": 15, "Sb 5s": 1, "Sb 5p": 1, "the rest": 4}, "shares_within_0.3_eV_of_the_conduction_band_bottom_percent": {"Cr 3d": 55, "O 2p": 26, "F 2p": 14, "Sb 5p": 1, "the rest": 4}, "shares_of_the_highest_filled_state_percent": {"Cr 3d": 43, "O 2p": 35, "F 2p": 15, "Sb 5s": 1, "Sb 5p": 1, "the rest": 4}, "shares_of_the_lowest_empty_state_percent": {"Cr 3d": 55, "O 2p": 25, "F 2p": 14, "Sb 5p": 1, "the rest": 5}}, "ground_state": {"method": "r²SCAN+U+rVV10", "program": "our DFT code", "energy_above_hull_meV_per_atom": 134, "magnetic_order": "antiferromagnetic"}, "notes_on_the_results": {"notes": ["The remaining notes are on the crystal's structure and ground state.", "The electrons with a U may settle in several states, and this is the lowest that a search found in this cell."]}, "run_times": {"this_property": ["Our DFT code, r²SCAN+U+rVV10 single point with density of states (40 atoms, 36 k-points, 441-point k-mesh for the density of states, spin-polarised): 3.5 min on 16 vCPUs (AMD EPYC)."]}}